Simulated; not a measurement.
{"formula": "Zr4NiAg", "space_group": "P4/mcc", "property": "relaxed structure and formation energy", "method": {"name": "r²SCAN", "program": "dft", "known_error": "On alloys and other crystals with few anions or none in our tests, it missed measured formation enthalpies by 0.05 eV per atom and volumes by 1.5% on average. Its competing phases and elements may have used any of our builds. Put on one zero, their energies agreed within 0.13 meV per atom in nine of ten, but about one magnetic run in fifty ended in another state."}, "notes": ["A learned potential took the relaxation's first steps, and DFT finished it. No distortion of lower symmetry was looked for, except any that an order of spins or orbitals brings, so the crystal may be unstable against one.", "The hull is built from a list of measured and predicted phases of these elements, in the same method. Most of those were relaxed by a learned potential and then loosely by DFT, which in a few left the potential's cell as it was.", "In our tests the cohesive energies of 22 transition metals missed by 0.4 eV per atom on average, and a compound carries its elements' errors in proportion.", "The states at the Fermi level are averaged over about 0.1 eV.", "The formation energy is relative to ω-Zr (lower in r²SCAN than its usual form), ferromagnetic fcc Ni and fcc Ag.", "Our list of phases has no other structure of this formula, so none was compared."], "caution": "Some of these results are doubtful; see the notes after them.", "values": {"formation_energy_eV_per_atom": -0.141, "energy_above_hull_meV_per_atom": 60, "cohesive_energy_eV_per_atom": 5.19, "band_gap_eV": 0.0, "states_at_fermi_level_per_eV_per_atom": 1.04, "unenhanced_sommerfeld_coefficient_mJ_per_K2_per_mol_of_atoms": 2.46, "density_g_per_cm3": 7.41, "volume_Å3_per_atom": 19.86, "magnetic_order": "none", "dimensions_of_bonding": 3, "is_polar": false, "nearest_neighbours_Å": {"Ag–Ag": 2.67, "Ni–Ni": 2.67, "Zr–Ni": 2.74}, "neighbours": {"Zr": "2 Ni at 2.74 Å, 2 Ag at 2.95 Å and 11 Zr at 3.01 to 3.73 Å", "Ni": "2 Ni at 2.67 Å and 8 Zr at 2.74 Å", "Ag": "2 Ag at 2.67 Å (180° apart) and 8 Zr at 2.95 Å"}, "lowest_mixture_of_other_formulas": [{"formula": "Zr2Ag", "space_group": "I4/mmm", "share_of_atoms": 0.5, "formation_energy_eV_per_atom": -0.097, "structure_is_from": "the Materials Project"}, {"formula": "Zr2Ni", "space_group": "I4/mcm", "share_of_atoms": 0.5, "formation_energy_eV_per_atom": -0.305, "structure_is_from": "the Materials Project"}], "energy_above_that_mixture_meV_per_atom": 60}, "structure": {"cell": {"a": 6.681, "c": 5.338}, "sites": [["Zr", "8m", 0.1453, 0.3277, 0], ["Ni", "2a", 0, 0, 0.25], ["Ag", "2c", 0.5, 0.5, 0.25]], "relaxed_in": "r²SCAN", "before_relaxation": {"source": "a guess, made by putting other elements into a known structure and scaling its cell", "space_group": "P4/mcc", "cell": {"a": 6.585, "c": 5.577}, "sites": [["Zr", "8m", 0.1572, 0.3247, 0], ["Ni", "2a", 0, 0, 0.25], ["Ag", "2c", 0.5, 0.5, 0.25]]}}, "notes_on_the_results": {"notes": ["In a separate calculation of its elastic constants at 0 K, a strain lowered the structure's energy, so it came out mechanically unstable. These values are for it undistorted.", "No lower state came from starting with parallel or opposed spins."]}, "run_times": {"relaxation_and_ground_state": ["The learned potential PET-OMat, first guess at the structure, which DFT may not use (12 atoms): 13 s on 4 vCPUs (AMD EPYC).", "r²SCAN single point, 15 runs (12 atoms): from 9 s (128 k-points, light settings) to 38 s (128 k-points, spin-polarised, light settings) on 4 vCPUs (AMD EPYC), summing to 5.3 min.", "r²SCAN single point, 3 runs (spin-polarised, light settings): from 19 s to 19 s (both of those: 24 atoms, 64 k-points) on 16 vCPUs (AMD EPYC), summing to 57 s.", "r²SCAN relaxation (12 atoms, 160 k-points, 5 steps): 10 s on 16 vCPUs (AMD EPYC).", "r²SCAN single point with band energies (12 atoms, 180 k-points, bands at 100 k-points): 11 s on 16 vCPUs (AMD EPYC).", "Together these used 43 vCPU-minutes."]}}